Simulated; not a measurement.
{"formula": "La5AgSe8", "space_group": "I-4", "property": "spin–orbit splittings at the band edges", "method": {"name": "r²SCAN with spin–orbit coupling", "program": "dft", "known_error": "In our tests on 11 semiconductors with no atom heavier than tellurium, r²SCAN's split-off energies were typically 5% under the measured ones (in Carrier and Wei, arXiv:cond-mat/0403409), while its gaps are usually too narrow, and its spin splittings have had only one test against measurement (Sakano et al., arXiv:1205.3005)."}, "notes": ["The bands, and so the gap, were made self-consistent with spin–orbit coupling, with no atom moved.", "Coordinates of k are in the reciprocal axes of the conventional cell.", "The remaining notes are on the crystal's structure and ground state.", "r²SCAN+rVV10 puts Cu's and Ag's filled d levels too high, so such a compound's gap is typically 0.6 to 1.1 eV too narrow, and can close."], "structure": {"cell": {"a": 8.982, "c": 9.111}, "sites": [["Ag", "2a", 0, 0, 0], ["La", "2c", 0, 0.5, 0.25], ["La", "8g", 0.1303, 0.251, 0.6317], ["Se", "8g", 0.0684, 0.3176, 0.955], ["Se", "8g", 0.0777, 0.1806, 0.3138]], "relaxed_in": "r²SCAN+rVV10", "starting_structure": "a calculated one from the Materials Project"}, "values": {"r²SCAN_gap_without_the_coupling_eV": 1.7, "r²SCAN_gap_with_the_coupling_eV": 1.68, "valence_top_at": "near k = (0.5, 0.5, 0.08)", "conduction_bottom_at": "Γ", "valence_spin_splitting_meV": 5, "valence_spin_splitting_coefficient_α_eV_Å": 0.06, "conduction_spin_splitting_meV": 0, "conduction_spin_splitting_coefficient_α_eV_Å": "under 0.05"}, "ground_state": {"method": "r²SCAN+rVV10", "program": "dft", "energy_above_hull_meV_per_atom": 16, "magnetic_order": "none"}, "notes_on_the_results": {"notes": ["Without the coupling, neither edge is a threefold level that lies clear of the other bands, so no split-off energy is given.", "Spins at the valence edge: the band's two branches lie 4.9 meV apart. The edge lies 0.058 Å⁻¹ from the zone-boundary point k = (0.5, 0.5, 0), where time reversal makes them meet, and 1.0 meV higher than the band there. Near that point they part by 2αk, with a linear coefficient α of 0.06 eV Å roughly along [1 1 0], under 0.05 along [0 0 1], and next to nothing at right angles to both. The spins point towards the point or away from it, in a radial pattern. Their component along any one axis makes up at most 65% of their squared length, with each direction of k weighted by its splitting squared. The points that are equivalent to it, or nearly, have other axes, and over them all the share is 34%. Rashba's pattern makes up 0% of the spins' squared length, with the same weights.", "Spins at the conduction edge: the band's two branches lie within 1 meV of each other. Near Γ they have no splitting that is linear in k, or one with a coefficient under 0.05 eV Å. The fit gives about 0.018, which is too small to be resolved here."]}, "run_times": {"this_property": ["r²SCAN single point, 2 runs (14 atoms): 7 s (3×3×3 k-mesh) and 32 s (108 k-points) on 4 vCPUs.", "r²SCAN single point with band energies, 2 runs (14 atoms, 3×3×3 k-mesh): 9 s (bands at 8 k-points) and 24 s (bands at 45 k-points) on 4 vCPUs.", "r²SCAN+SOC single point with band energies (14 atoms, 3×3×3 k-mesh, with a search for the band edges over many further k-points): 68 s on 16 vCPUs (AMD EPYC).", "Together these used 23 vCPU-minutes."]}}